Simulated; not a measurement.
{"formula": "RbTlNpBr6", "space_group": "P-31c", "property": "electric field gradients and quadrupole couplings", "method": {"name": "r²SCAN+U (U = 1 eV on Np)", "program": "dft", "known_error": "In our tests on 74 crystals, none a known magnet or with a U, 83 quadrupole couplings lay typically 10% from the measured ones, but small ones can be far off, and in four salts with nearly degenerate d orbitals Fe's Mössbauer splittings were mostly 1.6 to 3 times too large."}, "notes": ["The gradients are for atoms at rest. Vzz is the tensor's principal value of largest size. A coupling is the size of eQVzz/h, for the isotope's tabulated quadrupole moment Q (Stone, IAEA, INDC(NDS)-0833, 2021).", "Spin–orbit coupling is left out, which can move the gradients at and beside Tl and Np. In our tests it moved some heavy elements' by next to nothing, and Bi's in Bi₂Se₃ by over half.", "We haven't compared a gradient at Tl with measurement, so the known error doesn't cover it.", "The gradients are those of the magnetic state, whose order, uneven filling of the orbitals or slight distortion can give a site a gradient or an asymmetry that the structure's symmetry forbids. Where it makes a site's atoms differ, the largest is given. An NQR line leaves out the hyperfine field of that order, which would split it.", "The remaining notes are on the crystal's structure and ground state.", "The ground state's moments on neptunium are the spins alone, without the orbital moments that spin–orbit coupling brings. The real moments on neptunium, and their order, may be quite different, or they may vanish.", "r²SCAN+U can choose the wrong magnetic order, or give one to a crystal that really has none."], "caution": "The crystal's structure or ground state is in some doubt; see the notes after the results.", "values": {"sites": {"Rb": {"Vzz_1e21_V_per_m2": 1.87, "asymmetry": 0.0, "isotope": "87Rb", "quadrupole_coupling_size_MHz": 6.02, "highest_NQR_line_MHz": 3.01}, "Tl": {"Vzz_1e21_V_per_m2": 4.93, "asymmetry": 0.0}, "Np": {"Vzz_1e21_V_per_m2": null}, "Br": {"Vzz_1e21_V_per_m2": 13.0, "asymmetry": 0.4, "Vzz_axis": "towards a neighbouring Np", "isotope": "79Br", "quadrupole_coupling_size_MHz": 96.7, "highest_NQR_line_MHz": 49.6}}}, "structure": {"cell": {"a": 8.243, "c": 12.578}, "sites": [["Rb", "2c", "1/3", "2/3", 0.25], ["Tl", "2b", 0, 0, 0], ["Np", "2d", "2/3", "1/3", 0.25], ["Br", "12i", 0.061, 0.3875, 0.6231]], "relaxed_in": "r²SCAN+U (U = 1 eV on Np)", "starting_structure": "a calculated one from the Alexandria database"}, "ground_state": {"method": "r²SCAN+U", "program": "dft", "energy_above_hull_meV_per_atom": 38, "magnetic_order": "ferromagnetic", "kind_of_order_is_decided_in_this_method": false}, "notes_on_the_results": {"notes": ["In 10²¹ V/m², Vzz comes out as +1.41 (asymmetry 0.00) at Np. That isn't given as a value, since the f shell may be partly filled, and this calculation can't be relied on for which of its orbitals are filled.", "By Löwdin's projections, Br's p orbital along the axis of Vzz holds 1.68 electrons, and the two across it 1.85 each on average. These counts move charge from anions to cations, so they compare only between sites with like neighbours, and to about 0.03 electron. In our tests an imbalance of under 0.2 electron followed the gradient poorly.", "The remaining notes are on the crystal's structure and ground state.", "The magnetic order is undecided, since the lowest states are too close to rank with confidence. The spins lie 7.9 Å or more apart and hardly couple, so they would be paramagnetic at all but the lowest temperatures.", "The gap depends on the order: in r²SCAN+U and on the same k-points, another state, with opposed spins and no net moment, has a gap that is 0.05 eV wider.", "The electrons with a U may settle in several states, and this is the lowest that a search found in this cell."]}, "run_times": {"this_property": ["r²SCAN+U single point with electric field gradients (18 atoms, 75 k-points, spin-polarised): 36 s on 16 vCPUs (Intel Xeon).", "r²SCAN+U single point (18 atoms, 75 k-points, spin-polarised): 35 s on 16 vCPUs (Intel Xeon).", "Together these used 19 vCPU-minutes."]}}